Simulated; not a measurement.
{"formula": "KLiCeBr6", "space_group": "P-31c", "property": "effective masses", "method": {"name": "r²SCAN+rVV10 without spin–orbit coupling or phonons, as the bare bands' conductivity masses, averaged over each edge's carriers at 300 K", "program": "The DFT code and BoltzTraP2 26.3.1"}, "notes": ["A carrier's mass is the harmonic mean over directions.", "The distance to the next band is the least at one k-point, among the states within 0.1 eV of the edge.", "A density-of-states mass gives the effective density of states at 300 K, and can lie under the conductivity mass where a band isn't parabolic.", "Values are capped at 50 mₑ. A heavier mass is only rough, and the interpolation's noise can make it far too light.", "Coordinates of k are in the reciprocal axes of the conventional cell.", "The remaining notes are on the crystal's structure and ground state.", "r²SCAN leaves the 4f electron of trivalent Ce at the Fermi level, which can make an insulator a metal. A partly filled 4f shell has several states in r²SCAN, and a calculation can end in one that is up to 0.1 eV per atom above the lowest.", "The gap of a halide in r²SCAN+rVV10 is typically 25 to 35% too narrow, by our tests."], "caution": "Some of these results are doubtful; see the notes after them.", "values": {"electron_mass_mₑ": "over 50", "electron_masses_by_direction_mₑ": {"in the ab plane": "over 50", "along c": "over 50"}, "electron_density_of_states_mass_mₑ": 38, "effective_density_of_conduction_states_at_300_K_per_cm3": 5.9e+21, "conduction_bottom_at": "Γ", "distance_to_the_next_conduction_band_eV": 0.0, "hole_mass_mₑ": 10, "hole_masses_by_direction_mₑ": {"in the ab plane": 12, "along c": 8.0}, "hole_density_of_states_mass_mₑ": 20, "effective_density_of_valence_states_at_300_K_per_cm3": 2.2e+21, "valence_top_at": "near k = (0.16, 0.16, 0.5)", "distance_to_the_next_valence_band_eV": 0.0}, "structure": {"cell": {"a": 7.103, "c": 13.866}, "sites": [["K", "2b", 0, 0, 0], ["Li", "2c", "1/3", "2/3", 0.25], ["Ce", "2d", "2/3", "1/3", 0.25], ["Br", "12i", 0.0052, 0.3709, 0.1349]], "relaxed_in": "r²SCAN+rVV10", "starting_structure": "a calculated one from the Alexandria database"}, "ground_state": {"method": "r²SCAN+rVV10", "program": "dft", "energy_above_hull_meV_per_atom": 21, "magnetic_order": "none"}, "notes_on_the_results": {"notes": ["The conduction band comes within 0.02 eV of its bottom at a point near k = (0.16, 0.16, 0.5) too.", "Electrons, whose edge lies at Γ: 9300 mₑ in the ab plane and 28000 along c, with a harmonic mean of 12000. Their band comes within 0.02 eV of that edge at a point near k = (0.16, 0.16, 0.5), where the gap counts as direct. Their density-of-states mass, with all bands and valleys, is 38.3 mₑ. Two bands meet at the edge, to within 5 meV.", "HSE06 puts the valence top at Γ, so the holes' masses may differ from these.", "With spin–orbit coupling the valence top is at Γ, so the holes' masses may differ from these.", "The conduction band may be cerium's 4f, which r²SCAN misplaces.", "The interpolation failed our checks on a uniform k-mesh of 108 points, so these masses are from one of 320, with any finer points near the band edges.", "The remaining notes are on the crystal's structure and ground state.", "Its Ce comes out tetravalent, with no moment, which is doubtful in a compound without N, O, F or Cl: in our tests Ce was trivalent in all 30 such compounds that had a gap and a measured structure, though most of their formulas ask for that. So the real crystal, if it exists, may have moments on Ce, and then a narrower gap or none, whatever the method's usual error."], "on_the_method": {"known_error": "We have no test on bands as narrow as its electrons' and holes', whose masses depend strongly on the functional, and whose real carriers often hop as small polarons."}}, "run_times": {"this_property": ["r²SCAN+rVV10 single point with band energies, 10 runs (18 atoms, 32 k-points): from 6 s (bands at 17 k-points) to 39 s (bands at 320 k-points) on 16 vCPUs (AMD EPYC), summing to 3.7 min.", "r²SCAN+rVV10 single point with band energies, 2 runs (18 atoms, 32 k-points, bands at 2 k-points): 15 to 19 s each on 4 vCPUs (Intel Xeon).", "BoltzTraP2, band interpolation and Boltzmann transport, 2 runs (18 atoms, 28 bands): 6 s (266 irreducible k-points) and 15 s (606 irreducible k-points) on 4 vCPUs (AMD EPYC).", "Together these used 63 vCPU-minutes."]}}